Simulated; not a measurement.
{"formula": "SrY3Al8", "space_group": "R3m", "property": "plasma frequency and Fermi velocity", "method": {"name": "r²SCAN", "program": "The DFT code and BoltzTraP2 26.3.1", "known_error": "In our tests on 28 metals, its plasma frequencies missed the measured ones by 13% in the median and were mostly too high, most of all in the magnets Fe and FeSn, at 1.7 and 2.6 times the measured."}, "notes": ["BoltzTraP2 interpolated the bands from 663 irreducible k-points. The sums over the Fermi surface are at 300 K, without spin–orbit coupling. The plasma frequency is Drude's, unscreened. All electrons are taken to have one mean free path λ, which isn't calculated. Correlations that make electrons heavier are left out."], "structure": {"cell": {"a": 5.618, "c": 27.528}, "sites": [["Sr", "3a", 0, 0, 0], ["Y", "3a", 0, 0, 0.1249], ["Y", "3a", 0, 0, 0.5001], ["Y", "3a", 0, 0, 0.6252], ["Al", "3a", 0, 0, 0.3123], ["Al", "3a", 0, 0, 0.8125], ["Al", "9b", 0.1658, 0.8342, 0.3981], ["Al", "9b", 0.1681, 0.8319, 0.8938]], "relaxed_in": "r²SCAN", "starting_structure": "a calculated one from the Alexandria database"}, "values": {"plasma_frequency_eV": 3.27, "rms_fermi_velocity_1e5_m_per_s": 3.52, "resistivity_times_mean_free_path_1e-16_ohm_m2": 19.3, "lowest_plasma_frequency_eV": 3.1, "highest_plasma_frequency_eV": 3.34, "resistivity_times_mean_free_path_along_best_axis_1e-16_ohm_m2": 19.1, "resistivity_times_mean_free_path_along_worst_axis_1e-16_ohm_m2": 19.8}, "ground_state": {"method": "r²SCAN", "program": "dft", "energy_above_hull_meV_per_atom": 31, "magnetic_order": "none"}, "notes_on_the_results": {"notes": ["The plasma frequency is 3.34 eV in the ab plane and 3.10 along c, with a root mean square of 3.27. On their own k-mesh, these sums have 0.69 states per eV and atom at the Fermi level.", "The resistivity times λ is 19.1 × 10⁻¹⁶ Ω m² in the ab plane and 19.8 along c, with a harmonic mean of 19.3."]}, "run_times": {"this_property": ["r²SCAN single point with band energies (12 atoms, 196 k-points, bands at 42 k-points): 23 s on 4 vCPUs (AMD EPYC).", "r²SCAN single point with band energies, 6 runs (12 atoms, 196 k-points): from 12 s (bands at 98 k-points) to 24 s (bands at 663 k-points) on 16 vCPUs (AMD EPYC), summing to 1.7 min.", "BoltzTraP2, band interpolation and Boltzmann transport, 4 runs (12 atoms, 7 bands): from 4 s (42 irreducible k-points) to 7 s (663 irreducible k-points) on 4 vCPUs (AMD EPYC), summing to 21 s.", "Together these used 30 vCPU-minutes."]}}